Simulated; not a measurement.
{"formula": "CsBr3", "space_group": "Pnma", "property": "lattice thermal conductivity", "of": {"temperature_K": 300}, "method": {"name": "the phonons' Boltzmann equation with three-phonon, four-phonon and isotope scattering, and wave-like tunnelling between branches, on forces from r²SCAN+rVV10", "program": "The DFT code, phono3py 4.13 and FourPhonon 1.3, with our own scripts for the force constants", "known_error": "In our tests near 300 K, some in PBEsol, crystals that were too anharmonic for this method or had imaginary modes came out at 0.3 to 4 times the measured value."}, "notes": ["An element's sites are numbered in the order in which the structure lists them.", "Wavevectors q are in the reciprocal axes of the conventional cell.", "The remaining notes are on the crystal's structure and ground state.", "The gap of a halide in r²SCAN+rVV10 is typically 25 to 35% too narrow, by our tests."], "caution": "Some of these results are doubtful; see the notes after them.", "structure": {"cell": {"a": 9.818, "b": 6.451, "c": 9.57}, "sites": [["Cs", "4c", 0.1837, 0.25, 0.0406], ["Br", "4c", 0.1206, 0.25, 0.5604], ["Br", "4c", 0.3237, 0.25, 0.3778], ["Br", "4c", 0.4361, 0.25, 0.7593]], "relaxed_in": "r²SCAN+rVV10", "starting_structure": "a calculated one from the Materials Project"}, "values": {"conductivity_W_per_m_K": null}, "ground_state": {"method": "r²SCAN+rVV10", "program": "dft", "energy_above_hull_meV_per_atom": 0, "magnetic_order": "none"}, "notes_on_the_results": {"notes": ["The conductivity isn't settled, since at 300 K the calculated widths of its phonons are on average 8.9% of their frequencies, and we trust this perturbation theory only up to 8%. The fitted force constants give no imaginary phonon.", "The solution itself came to 0.28 W/(m K), as a mean over directions. That and the figures below may be far off, and count as no values. In our tests, crystals that were too anharmonic mostly came out at 0.4 to 0.9 times their measured conductivities, but CuI at 4 times. The force constants were fitted to the forces in 86 randomly displaced supercells, with Born charges found by perturbation theory with r²SCAN.", "By direction, the solution came to 0.29 W/(m K) along a, 0.28 along b and 0.29 along c.", "The heat capacity is 1.07 MJ/(m³ K). In displacements as large as classical thermal motion's, the cubic forces are 30% of the harmonic ones. The strongest bonds set that figure, which says little of a loosely held atom. Over all the modes, most of which carry little heat, the phonons' widths are on average 8.9% of their frequencies. Four-phonon collisions make 19% of the scattering of those that carry the heat.", "Half of the heat is carried by phonons below 20 cm⁻¹, and nine tenths below 67, in a spectrum that reaches 228 and whose widest gap runs from 157 to 193. Half is carried by free paths of over 2.7 nm, in modes that hold 2.3% of the heat capacity. Half is carried by phonons that are faster than 0.97 km/s, and half by those that live longer than 2.5 ps. These medians follow whichever modes still carry the heat, so more scattering can raise them.", "By frequency, in steps of 20 cm⁻¹ from zero, the shares of the heat are 50, 25, 14, 5, 2 and 1%, with 5% above 120. By branch, counted from the lowest at each wavevector, the first 6 carry 18, 18, 18, 5, 3 and 4%, and the other 42 together 35%.", "These are the 8 modes with the largest shares of the heat on this mesh of 441 wavevectors, each with its number of equivalent wavevectors, its frequency, speed and lifetime, and their joint share: branch 3 at q = (1/7, 0, 0), ×2, 10 cm⁻¹, 2.1 km/s, 23 ps, 2.9%; branch 3 at q = (0, 0, 1/7), ×2, 11 cm⁻¹, 2.2 km/s, 18 ps, 2.7%; branch 3 at q = (0, 1/9, 0), ×2, 13 cm⁻¹, 2.2 km/s, 11 ps, 2.0%; branch 3 at q = (0, 1/9, 1/7), ×4, 15 cm⁻¹, 1.9 km/s, 8.6 ps, 1.8%; branch 3 at q = (1/7, 1/9, 0), ×4, 15 cm⁻¹, 2.0 km/s, 7.6 ps, 1.8%; branch 2 at q = (0, 1/9, 1/7), ×4, 10 cm⁻¹, 1.5 km/s, 13 ps, 1.6%; branch 3 at q = (1/7, 1/9, 1/7), ×8, 18 cm⁻¹, 1.8 km/s, 4.7 ps, 1.6%; branch 2 at q = (1/7, 1/9, 1/7), ×8, 13 cm⁻¹, 1.4 km/s, 7.2 ps, 1.4%. The modes nearest Γ also stand for the longer waves that the mesh misses, so their shares, and those of the lowest frequencies, depend on the mesh. The four-phonon rates are sampled at random, so the lifetime and share of a mode that is scattered mostly that way can be far off.", "It would be 18% higher without four-phonon scattering, the same with one isotope of each element, and the same by relaxation times, which treat every collision as resisting the flow. Tunnelling between modes gives 38% of it, or 0.11 W/(m K), which is left out of the shares of the heat above. Our own correction for the longest sound waves, which phono3py's mesh samples poorly, gives 6% of the conductivity. In grains of 100 nm, whose walls scatter every phonon, it is 0.27 W/(m K), or 96% as much. That includes 0.11 W/(m K) of tunnelling, which was calculated again with the walls' scattering added to the modes' widths. Of the heat in those grains, tunnelling aside, half is carried below 23 cm⁻¹ and nine tenths below 72, and the lowest three branches carry 49%. With tunnelling, the conductivity within such a grain is 0.27 W/(m K) along a, 0.26 along b and 0.27 along c. Tunnelling isn't calculated again for the mean values without four-phonon scattering and with one isotope of each element, but is held at 0.11 W/(m K).", "By the fitted force constants, the lowest optical mode at Γ is 20 cm⁻¹, moving the atoms mostly along b, with 51% of its kinetic energy on Cs and 49% on Br (35% on Br2 and 14% on Br1); and the lowest mode of the waves that double the cell, at q = (0, 0, 1/2), is 13 cm⁻¹, moving the atoms mostly along b, with 59% of its kinetic energy on Br (26% on Br2 and 18% on Br1) and 41% on Cs. Under 40 cm⁻¹ the fit can be off by tens of cm⁻¹, and can hide a weak instability. A mode can be low because its atoms are heavy, so these shares needn't show which atom is held most loosely.", "At 300 K its phonons are strongly damped. Heat then also shifts their frequencies, which is left out, and can change the value by a third or more.", "A separate calculation of its harmonic spectrum, by frozen waves, found no imaginary mode at its own wavevectors."]}, "run_times": {"this_property": ["Drawing of randomly displaced supercells: 1 s on 4 vCPUs (AMD EPYC).", "r²SCAN+rVV10 single point, 90 runs: from 4 s (48 atoms, 2 k-points) to 22 s (80 atoms, 4 k-points) on 16 vCPUs (AMD EPYC), summing to 17 min.", "r²SCAN DFPT permittivity and Born charges with their ground state (16 atoms, 24 k-points, further k-points of its own for the field's response): 17 s on 16 vCPUs (AMD EPYC).", "phono3py and FourPhonon, phonon Boltzmann transport with three-phonon scattering and randomly sampled four-phonon processes, after a fit of force constants to given forces (16 atoms, 441 three-phonon q-points): 3.5 min on 16 vCPUs (AMD EPYC).", "Together these used 5.7 vCPU-hours."]}}